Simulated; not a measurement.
{"formula": "La3CoInS7", "space_group": "P6_3", "property": "orbital make-up of the electronic states", "method": {"name": "r²SCAN, with Löwdin's projections of the states", "program": "our DFT code", "known_error": "In our tests on 61 crystals, our DFT code and VASP agreed within 0.05 eV on a centre and 1 point on a share nine times in ten, but another choice of orbitals often changes a share by 10 to 60% of itself, and typically moves a centre by 0.1 eV, or by 0.3 for an early metal's d and 0.7 for a metal's p."}, "notes": ["Our DFT code projects the states on free atoms' orbitals, made orthogonal by Löwdin's method, and our own script averages over energy, so counts and shares are approximate.", "A shell's centre is the mean energy of the middle 80% of its filled states, over all its element's atoms, and its marks are the means around their 10% and 90% points. Its count includes its share of the bonds, so a formally empty shell has one too.", "Energies are from the valence-band top, and states are counted down to −12 eV, or −17 for La 5d, In 5s, In 5p and S 3p. A shell may have gaps between its marks, so its centre is a mean and needn't be a level. Weight in a distant band can pull a mark far out, and the centre too.", "The shares of the highest filled and the lowest empty state are means over any states that are degenerate with them. Those within 0.3 eV can differ, since a flatter band nearby can outweigh that state.", "The rest of the states lies in shells that aren't named, such as most elements' outer s, or in no orbital, as between the atoms. Most metals' empty p shells aren't projected on, so their neighbours' counts and shares take in part of that weight.", "The d shell of La is wide enough to take in part of the neighbours' states, so its weight in the filled states can be too high.", "The f shell of La is empty in the free atom, so its count is mixed in from other states, and its weight in the filled states depends much on the projection.", "These states are calculated without spin–orbit coupling, which would split In 5p.", "The remaining notes are on the crystal's structure and ground state.", "r²SCAN can choose the wrong magnetic order, or give one to a crystal that really has none."], "caution": "The crystal's structure or ground state is in some doubt; see the notes after the results.", "structure": {"cell": {"a": 10.146, "c": 6.372}, "sites": [["La", "6c", 0.1521, 0.3737, 0], ["Co", "2a", 0, 0, 0.2047], ["In", "2b", "1/3", "2/3", 0.5709], ["S", "2b", "1/3", "2/3", 0.1935], ["S", "6c", 0.082, 0.5662, 0.7367], ["S", "6c", 0.0955, 0.2264, 0.4195]], "relaxed_in": "r²SCAN", "starting_structure": "a measured one from the Crystallography Open Database"}, "values": {"filled_shells": {"La 5d": {"electrons_per_atom": 1.7, "centre_eV": null, "lower_mark_eV": null, "upper_mark_eV": -1.2}, "La 4f": {"electrons_per_atom": 0.2, "centre_eV": -1.62, "lower_mark_eV": -4.4, "upper_mark_eV": -0.5}, "Co 3d": {"electrons_per_atom": 7.4, "centre_eV": -2.44, "lower_mark_eV": -4.2, "upper_mark_eV": -0.3}, "In 5s": {"electrons_per_atom": 0.9, "centre_eV": -6.55, "lower_mark_eV": -12.3, "upper_mark_eV": -3.7}, "In 5p": {"electrons_per_atom": 1.6, "centre_eV": null, "lower_mark_eV": null, "upper_mark_eV": -1.6}, "S 3p": {"electrons_per_atom": 4.7, "centre_eV": -2.2, "lower_mark_eV": -4.2, "upper_mark_eV": -0.7}}, "shares_within_0.3_eV_of_the_valence_band_top_percent": {"S 3p": 53, "Co 3d": 39, "La 5d": 3, "La 4f": 2, "the rest": 3}, "shares_within_0.3_eV_of_the_conduction_band_bottom_percent": {"Co 3d": 82, "S 3p": 10, "La 5d": 3, "La 4f": 1, "the rest": 4}, "shares_of_the_highest_filled_state_percent": {"Co 3d": 63, "S 3p": 32, "La 5d": 3, "La 4f": 1, "the rest": 2}, "shares_of_the_lowest_empty_state_percent": {"Co 3d": 83, "S 3p": 8, "La 5d": 3, "La 4f": 1, "the rest": 5}, "other_spins_edge_below_the_valence_band_top_eV": 0.05, "other_spins_edge_above_the_conduction_band_bottom_eV": 2.0, "top_and_bottom_have_opposite_spins": false}, "ground_state": {"method": "r²SCAN", "program": "our DFT code", "energy_above_hull_meV_per_atom": 29, "magnetic_order": "ferromagnetic", "kind_of_order_is_decided_in_this_method": false}, "notes_on_the_results": {"notes": ["Part of La 5d lies far down, among the s bands, which pull its lower mark down to −11.8 eV, and can pull its centre too, which comes out at −3.65 eV, so neither is given as a value.", "Part of In 5p lies far down, among the s bands, which pull its lower mark down to −12.9 eV, and can pull its centre too, which comes out at −5.80 eV, so neither is given as a value.", "The remaining notes are on the crystal's structure and ground state.", "The magnetic order is undecided, since the lowest states are too close to rank with confidence.", "Without a U, the gap in r²SCAN of a compound with moments on an open d shell can be several times too narrow."]}, "run_times": {"this_property": ["Our DFT code, r²SCAN single point with density of states (24 atoms, 80 k-points, 441-point k-mesh for the density of states, spin-polarised): 2.1 min on 16 vCPUs (AMD EPYC)."]}}